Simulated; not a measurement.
{"formula": "Pb4Eu3BiO14", "space_group": "R-3m", "property": "relaxed structure and formation energy", "method": {"name": "r²SCAN", "program": "dft", "known_error": "On oxides and halides in our tests, it missed measured formation enthalpies by 0.07 eV per atom and volumes by 1% on average. Its competing phases and elements may have used any of our builds. Put on one zero, their energies agreed within 0.13 meV per atom in nine of ten, but about one magnetic run in fifty ended in another state."}, "notes": ["A learned potential took the relaxation's first steps, and DFT finished it. No distortion of lower symmetry was looked for, except any that an order of spins or orbitals brings, so the crystal may be unstable against one.", "The values with spin–orbit coupling rest on a further run, with no atom moved and the spins started along c. All the others leave it out. In our tests on four compounds of Pb, formation energies lay 0.12 eV per atom below measured enthalpies on average without the coupling, and 0.03 below with it.", "The hull is built from a list of measured and predicted phases of these elements, in the same method. Most of those were relaxed by a learned potential and then loosely by DFT, which in a few left the potential's cell as it was.", "Without spin–orbit coupling, which lowers free atoms of Tl, Pb, Bi and Po, the cohesive energy is too high.", "A label such as Pb1 counts that element's sites, in the structure's order.", "Our list of phases has no other structure of this formula, so none was compared.", "r²SCAN puts Eu's filled 4f levels too high, which narrows the gap of a compound of divalent Eu or closes it, and its volume can be 5% too small. It also binds trivalent Eu too weakly, by about 0.6 eV for each Eu atom beyond its usual error, in our test against measurement.", "Beside the open 4f shell of trivalent Ce, Eu or Yb, the gap in r²SCAN usually opens at the 4f levels, and was 4 to 8 times too narrow in our tests on five oxides.", "r²SCAN can choose the wrong magnetic order, or give one to a crystal that really has none."], "caution": "Some of these results are doubtful; see the notes after them.", "values": {"formation_energy_eV_per_atom": -1.808, "energy_above_hull_meV_per_atom": 3, "cohesive_energy_eV_per_atom": 4.53, "band_gap_eV": 0.3, "gap_is_direct": false, "least_direct_gap_eV": 0.46, "density_g_per_cm3": 9.03, "volume_Å3_per_atom": 14.36, "magnetic_order": "ferromagnetic", "kind_of_order_is_decided_in_this_method": false, "net_moment_μB_per_formula_unit": 18.0, "formation_energy_with_spin_orbit_eV_per_atom": -1.748, "band_gap_with_spin_orbit_eV": 0.31, "dimensions_of_bonding": 3, "is_polar": false, "nearest_neighbours_Å": {"Pb–O": 2.16, "Eu–O": 2.33, "Bi–O": 2.38}, "neighbours": {"Pb1 and Pb2": "6 O at 2.16 to 2.17 Å [PbO₆ octahedron, angles 79 to 101°]", "Eu": "8 O (2 at 2.33, 2 at 2.54 and 4 at 2.55 Å) [distorted EuO₈ cube]", "Bi": "8 O (2 at 2.38 and 6 at 2.56 Å) [BiO₈ cube]", "O1": "3 Eu at 2.33 Å and 1 Bi at 2.38 Å", "O2": "2 Pb at 2.16 Å (124° apart), 1 Eu at 2.54 Å and 1 Bi at 2.56 Å", "O3": "2 Pb at 2.16 and 2.17 Å (124° apart) and 2 Eu at 2.55 Å"}, "shortest_distances_of_other_pairs_Å": {"Pb–Pb": 3.82, "Pb–Eu": 3.82, "Eu–Bi": 3.82, "Pb–Bi": 3.82, "Eu–Eu": 3.82}, "lowest_mixture_of_other_formulas": [{"formula": "Pb2Eu2O7", "space_group": "Fd-3m", "share_of_atoms": 0.75, "formation_energy_eV_per_atom": -2.038, "structure_is_from": "the Materials Project"}, {"formula": "Pb2Bi2O7", "space_group": "Fdd2", "share_of_atoms": 0.25, "formation_energy_eV_per_atom": -1.13, "structure_is_by_analogy": true}], "energy_above_that_mixture_meV_per_atom": 3}, "structure": {"cell": {"a": 7.647, "c": 18.719}, "sites": [["Pb", "3a", 0, 0, 0], ["Pb", "9d", 0.5, 0, 0.5], ["Eu", "9e", 0.5, 0, 0], ["Bi", "3b", 0, 0, 0.5], ["O", "6c", 0, 0, 0.3729], ["O", "18h", 0.145, 0.855, 0.1983], ["O", "18h", 0.1461, 0.8539, 0.948]], "relaxed_in": "r²SCAN", "before_relaxation": {"source": "a guess, made by putting other elements into another crystal's structure, and relaxing or resizing it with learned potentials", "space_group": "R-3m", "cell": {"a": 7.654, "c": 18.726}, "sites": [["Pb", "3a", 0, 0, 0], ["Pb", "9d", 0.5, 0, 0.5], ["Eu", "9e", 0.5, 0, 0], ["Bi", "3b", 0, 0, 0.5], ["O", "6c", 0, 0, 0.3734], ["O", "18h", 0.1457, 0.8543, 0.1987], ["O", "18h", 0.1463, 0.8537, 0.9481]]}}, "notes_on_the_results": {"notes": ["Through its 6 O, Pb1 shares edges with 6 Eu, and corners with 6 Pb (Pb–O–Pb 124°). Through its 6 O, Pb2 shares edges with 4 Eu and 2 Bi, and corners with 6 Pb (Pb–O–Pb 124°). Through its 8 O, Eu shares edges with 6 Pb, 4 Eu and 2 Bi. Through its 8 O, Bi shares edges with 6 Pb and 6 Eu.", "The formation energy is relative to fcc Pb, distorted bcc Eu (antiferromagnetic in r²SCAN), rhombohedral Bi and O₂ molecules.", "The relaxed crystal is itself among the listed phases, one built by analogy with a form of Y₃BiSn₄O₁₄.", "Its Eu has a moment of about 6 μB, which marks it as trivalent, or nearly so. The real trivalent ion has no moment in its ground state, since its orbital moment, which is left out here, cancels its spin. r²SCAN also puts its one empty majority-spin 4f level at or just above the Fermi level, which closes any real gap or makes it far too narrow.", "The magnetic order is undecided, since the lowest states are too close to rank with confidence.", "The gap depends on the order: in r²SCAN and on the same k-points, another state, with opposed spins and no net moment, has a gap that is 0.21 eV wider.", "The band gap is indirect, from the zone-boundary point k = (0, 0, 1.5) to Γ. Both edges of the gap belong to the majority spin. The least direct gap within one spin lies at the zone-boundary point k = (0, 0, 1.5). Here k is in the reciprocal axes of the conventional cell.", "Spin–orbit coupling changes the gap by at most a third, and on average narrows the direct gaps by under a third of the least one, so the bands are taken not to be inverted by it."]}, "run_times": {"relaxation_and_ground_state": ["The learned potential PET-OMat, first guess at the structure, which DFT may not use (22 atoms): 15 s on 4 vCPUs (AMD EPYC).", "r²SCAN single point, 3 runs (22 atoms, spin-polarised): from 26 s (3×3×3 k-mesh) to 36 s (4×4×4 k-mesh, light settings) on 4 vCPUs (Intel Xeon), summing to 93 s.", "r²SCAN single point, 8 runs (spin-polarised): from 10 s (44 atoms, 25 k-points, light settings) to 30 s (44 atoms, 32 k-points, light settings) on 16 vCPUs (Intel Xeon), summing to 2.3 min.", "r²SCAN relaxation (22 atoms, 4×4×4 k-mesh, spin-polarised, 6 steps): 23 s on 16 vCPUs (AMD EPYC).", "r²SCAN single point with band energies, 4 runs (22 atoms, spin-polarised): from 9 s (128 k-points, bands at 11 k-points) to 54 s (128 k-points, bands at 60 k-points) on 16 vCPUs, summing to 1.9 min.", "r²SCAN+SOC single point with band energies, 2 runs (22 atoms, 50 k-points): 18 s (bands at 11 k-points) and 39 s (with a search for the band edges over many further k-points) on 16 vCPUs.", "Together these used 95 vCPU-minutes."]}}